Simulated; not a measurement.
{"formula": "Bi2O3", "space_group": "P2_1/c", "property": "point defect", "of": {"defect": "F on O's site", "site": ["O", "4e", 0.2771, 0.1964, 0.2086]}, "method": {"name": "r²SCAN supercell at one k-point, searched from several starting structures in PBEsol, corrected for its size, and set against HSE06's band edges", "program": "VASP 6.6.1, with our DFT code for the band edges and the permittivity, and pydefect 0.10.1 for the correction", "known_error": "Twenty donors' levels were 0.15 eV from measured ones on average, but the seven deeper than 0.1 eV were 0.4 off and the worst 1.4; formation energies were 0.5 eV off for Schottky and Frenkel pairs, nearly all in halides, and a like calculation of neutral oxygen vacancies was 0.8 eV off."}, "notes": ["Charges from +1 to −1 were calculated, in a supercell of 60 atoms whose images lie 10.1 Å apart. There, at one mean-value k-point, away from Γ, VASP relaxed twelve defect structures with PBEsol, and then, with r²SCAN, the best at each charge that the defect held. A relaxation stops, often at its first step in the second functional, once it is predicted to gain under 4 meV more in the first or 8 meV in the second, and that gain is counted. One that runs out of steps may have up to 50 meV left. The size correction (after Kumagai and Oba) uses a static permittivity of 22 to 42 by axis. Of three sites it is on the one that is lowest at a charge of +1, by 0.06 and 0.22 eV in PBEsol. Its other charges were started only there, and on another site its levels may differ.", "Only the nearest neighbours are listed, so longer bonds may be left out. In such a compound of Bi, HSE06's gap may be too wide as well as too narrow, and the levels' depths err with it. The edges' error also passes into the formation energies of charged states, and of those with a shallow or localised carrier.", "The remaining notes are on the crystal's structure and ground state.", "With spin–orbit coupling a gap in r²SCAN is usually too narrow, so it needn't be nearer the real one than the gap without."], "structure": {"cell": {"a": 5.869, "b": 8.224, "c": 7.514, "beta": 112.92}, "sites": [["Bi", "4e", 0.0239, 0.1822, 0.3624], ["Bi", "4e", 0.4588, 0.5418, 0.723], ["O", "4e", 0.2321, 0.5287, 0.991], ["O", "4e", 0.265, 0.5478, 0.373], ["O", "4e", 0.2771, 0.1964, 0.2086]], "relaxed_in": "r²SCAN", "starting_structure": "a measured one from the Crystallography Open Database"}, "values": {"host_band_gap_eV": 3.37, "stable_charges": [1, -1], "transition_levels": [{"charges": "+1/-1", "above_valence_band_eV": 2.79, "below_conduction_band_eV": 0.58}], "formation_energy_with_fermi_level_at_valence_band_top_eV": {"+1": -1.69, "0": 1.39, "-1": 3.9}, "formation_energy_with_fermi_level_in_mid_gap_eV": 0.0, "growth_for_these_energies": {"favours_the_defect": "most", "chemical_potentials_from_elements_at_0_K_eV": {"F": -3.69, "O": -2.14}, "in_equilibrium_with": ["elemental Bi", "solid BiOF from the Materials Project"]}, "capture_of_a_carrier": {"charge_before": -1, "captures": "hole", "zero_phonon_line_eV": 2.51, "relaxation_energy_eV": 0.68, "mean_phonon_energy_meV": 38, "huang_rhys_factor": null, "classical_barrier_to_nonradiative_capture_eV": 1.24, "emission_peak_if_radiative_eV": 1.84, "emission_width_at_300_K_eV": 0.48}}, "ground_state": {"method": "r²SCAN", "program": "our DFT code", "energy_above_hull_meV_per_atom": 0, "magnetic_order": "none"}, "notes_on_the_results": {"notes": ["Aligned by the mean electrostatic potential, HSE06's valence-band top lies 0.45 eV below r²SCAN's, and its conduction-band bottom 0.18 eV above r²SCAN's, whose gap is 2.74 eV with the supercell's settings. These values leave out spin–orbit coupling, which narrows the ground state's gap by 0.28 eV. Unless it is said below, a deep level stays put while those edges move, so its depth changes by that edge's shift.", "The level (+1/−1) takes more than one electron at once (negative U), and there the charge 0 lies 0.28 eV higher.", "At a charge of +1, it has 4 Bi at 2.41 to 2.71 Å and 1 O at 2.94 Å, where O had 4 Bi at 2.21 to 2.64 Å and 1 O at 2.90 Å. At a charge of −1, it has 3 Bi at 2.30 to 2.57 Å and 2 O at 2.58 to 2.78 Å, where O had 4 Bi at 2.21 to 2.64 Å, and lies 1.7 Å off the site.", "At a charge of −1 the defect can capture a hole from the valence-band top, which frees 2.51 eV. The atoms then move, by 10.5 amu^½ Å in mass-weighted distance, and give 0.68 eV to phonons, so the emission peaks at 1.84 eV. Of that relaxation, 0.24 eV is the correction for the cell's size, mostly for the ions' polarisation beyond it. The motion and its forces are only those within the cell. By the forces that set off that motion, the phonons' mean energy is 38 meV, and so the Huang–Rhys factor is 18. That makes the band 0.38 eV wide at half its height in the cold, and 0.48 eV at 300 K. The two states' parabolas cross 1.2 eV up, which is the classical barrier to capture without light. Any error in HSE06's gap passes into these energies. This capture is at the level (0/−1), 2.51 eV above the valence-band top and 0.85 eV below the conduction-band bottom. That isn't among the levels above, since the state at a charge of 0 misses being stable by 0.28 eV where it comes nearest. In that state, with one unpaired electron and 45% of the atoms' spin on two Bi, it has 4 Bi at 2.38 to 2.63 Å, where O had 4 Bi at 2.21 to 2.64 Å. Stiff modes rule the phonons' mean energy, and far softer ones the atoms' motion, so that Huang–Rhys factor can't be trusted. In our tests in GaN, this method's emission peaks were 0.15 to 0.9 eV too low.", "F₂ and O₂ are taken as no richer than at 1000 K and 1 bar, and all else is at 0 K. With the Fermi level less than 1.69 eV above the valence-band top its energy is below zero, so it would form until it had pushed the Fermi level back.", "The remaining notes are on the crystal's structure and ground state.", "Without spin–orbit coupling, a wide gap in r²SCAN of an oxide of Bi is typically within about 10% of the measured edge of absorption."]}, "run_times": {"this_property": ["Our DFT code, r²SCAN single point (20 atoms, 36 k-points): 8 s on 4 vCPUs (Intel Xeon).", "Our DFT code, HSE06 single point with band energies (20 atoms, 36 k-points, bands at 4 k-points): 87 s on 16 vCPUs (AMD EPYC).", "Our DFT code, r²SCAN single point with band energies (20 atoms, 60 k-points, bands at 4 k-points): 14 s on 4 vCPUs (Intel Xeon).", "Our DFT code, r²SCAN DFPT Γ-point phonons, permittivity and Born charges with their ground state (20 atoms, 48 k-points, 48-point k-mesh for the density and further k-points of its own for the field's response): 55 s on 16 vCPUs (AMD EPYC).", "pydefect, finite-size charge corrections, 19 runs: 2 to 4 s each on 4 vCPUs (AMD EPYC), summing to 50 s.", "Its runs, timed or not, include those on the perfect crystal, and any on an element, but not those behind its hull of competing phases."]}}